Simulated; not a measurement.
{"formula": "Sc2Pt4GaAl", "space_group": "P-3m1", "property": "Bader charges", "method": {"name": "r²SCAN, with Bader's analysis of the density", "program": "our DFT code", "known_error": "In our tests on over 100 crystals, our DFT code's and VASP's mean charges of an element differed by 0.01 e in the median, and by about 0.3 e at most, in perchlorates, where our DFT code's match a calculation with all the electrons."}, "notes": ["Sites are numbered by element in the order of the structure's list, and are given only where an element's atoms differ by 0.05 e or more.", "A Bader charge is not an oxidation state: in a salt it's usually smaller, and in an alloy it also counts how the atoms share the space.", "Our own script averages the atoms' charges, and gives any maximum of the density on a bond between two like atoms of a non-metal or metalloid to those atoms.", "Electrons between the atoms, as in an electride, count as an atom's unless the density has a maximum there.", "The values leave out spin–orbit coupling."], "values": {"mean_charges_e": {"Sc": 1.72, "Pt": -1.52, "Ga": 0.64, "Al": 1.98}, "charges_of_unlike_sites_e": {"Pt1": -1.84, "Pt2": -1.2}, "mean_basin_volumes_Å3": {"Sc": 10.4, "Pt": 23.9, "Ga": 13.1, "Al": 6.7}}, "structure": {"cell": {"a": 4.247, "c": 8.71}, "sites": [["Sc", "2d", "1/3", "2/3", 0.2489], ["Pt", "2d", "1/3", "2/3", 0.5886], ["Pt", "2d", "1/3", "2/3", 0.9096], ["Ga", "1a", 0, 0, 0], ["Al", "1b", 0, 0, 0.5]], "relaxed_in": "r²SCAN", "starting_structure": "a calculated one from the Open Quantum Materials Database"}, "ground_state": {"method": "r²SCAN", "program": "our DFT code", "energy_above_hull_meV_per_atom": 15, "magnetic_order": "none"}, "run_times": {"this_property": ["Our DFT code, r²SCAN single point with Bader charges (8 atoms, 882 k-points): 24 s on 4 vCPUs (AMD EPYC)."]}}